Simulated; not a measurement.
{"formula": "KFeCl2F", "space_group": "P4/mmm", "property": "refractive index and optical absorption", "method": {"name": "r²SCAN+U by independent particles, moved to HSE06's gap, without excitons, local fields, phonons or spin–orbit coupling", "program": "dft", "known_error": "We have no test on magnets, and in our tests on 54 other crystals with direct gaps over 1.2 eV, it missed the refractive index measured below the gap by 3% on average."}, "notes": ["In a magnet one shift for all transitions is crude, and those within an ion's own shell, which colour many such crystals, are missing.", "The onsets share the error of HSE06's gap. In our tests on 44 magnetic insulators of 3d metals, HSE06 missed the measured gap, mostly an edge of absorption, by 0.7 eV on average, and was usually too wide.", "The remaining notes are on the crystal's structure and ground state.", "In our tests on five chlorides and bromides, the gap in r²SCAN with a U was up to 1.5 eV too narrow. We have tested no fluoride, whose gap may be several eV too narrow.", "r²SCAN+U can choose the wrong magnetic order, or give one to a crystal that really has none."], "values": {"refractive_index_at_long_wavelengths": 1.7, "electronic_permittivity": 2.88, "refractive_index_at_589_nm": 1.72, "refractive_index_at_589_nm_by_polarisation": {"across c": 1.75, "along c": 1.66}, "birefringence_at_long_wavelengths": 0.084, "birefringence_at_589_nm": 0.092, "abbe_number": 42, "onset_of_direct_absorption_at_1_per_μm_eV": 5.47, "onset_above_band_gap_eV": 1.36, "onset_of_direct_absorption_at_10_per_μm_eV": 5.85, "direct_absorption_at_589_nm_per_μm": 0, "efficiency_of_an_ideal_solar_cell_0.5_μm_thick_by_direct_absorption_percent": 0.0}, "structure": {"cell": {"a": 5.097, "c": 3.967}, "sites": [["K", "1a", 0, 0, 0], ["Fe", "1d", 0.5, 0.5, 0.5], ["Cl", "2e", 0, 0.5, 0.5], ["F", "1c", 0.5, 0.5, 0]], "relaxed_in": "r²SCAN+U (U = 2.5 eV on Fe)", "starting_structure": "a calculated one from the Alexandria database"}, "ground_state": {"method": "r²SCAN+U", "program": "dft", "energy_above_hull_meV_per_atom": 0, "magnetic_order": "antiferromagnetic"}, "notes_on_the_results": {"notes": ["Every transition is moved up by 0.75 eV, which makes the least direct gap 4.26 eV, as in HSE06. The band gap in HSE06 is 4.11 eV, and without phonons nothing is absorbed between the two.", "The transition across r²SCAN+U's least direct gap is forbidden or nearly so: its Kane energy 2|p|²/m is under 0.01 eV. The first transition at that point whose mean Kane energy is 1 eV or more lies 1.69 eV higher.", "Direct absorption that is under 1 per μm, but can still matter in a thick piece, begins at the least direct gap of 4.26 eV.", "Some polarisation reaches 1 per μm at 5.44 eV, and at 5.66 eV all of them do, a spread of 0.22 eV. By axis, it is first reached at 5.44 eV across c and 5.66 eV along c.", "Up to 11 eV, the mean ε₂, smoothed by 0.1 eV, has peaks of 1.7 at 6.2 eV, 2.0 at 7.0 eV and 3.7 at 9.8 eV."]}, "run_times": {"this_property": ["HSE06 single point with band energies (10 atoms, 3×3×3 k-mesh, bands at 4 k-points, spin-polarised): 10 s on 16 vCPUs (AMD EPYC).", "r²SCAN+U single point with independent-particle optics (10 atoms, 192 k-points, 48-point k-mesh for the optics, 96 bands, k·p interpolation between the k-points, spin-polarised): 81 s on 4 vCPUs (Intel Xeon).", "r²SCAN+U single point with independent-particle optics (10 atoms, 192 k-points, 1 k-point for the optics, 32 empty bands, spin-polarised): 28 s on 4 vCPUs (Intel Xeon).", "Together these used 9.9 vCPU-minutes."]}}